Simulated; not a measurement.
{"material": "amorphous Lu₀.₉Al₀.₁O₁.₅ on GaP", "family": "amorphous insulators on silicon, germanium and other cubic channels", "design": {"channel": "GaP", "host": "Lu", "guest": "Al", "share": 0.1, "nitrogen": 0}, "what": "one cell of amorphous Lu₀.₉Al₀.₁O₁.₅", "formula": "Al4Lu36O60", "method": "Quenched from the melt with the learned potential PET-MAD, which also gave the vibrations, and relaxed with its cell in r²SCAN (our DFT code). The gap with vibrations is from one snapshot, so its difference from the gap at rest is noisy. A gap is at Γ. It passes over one filled level for every 20 anions, and up to as many empty ones that are spread over fewer than ten atoms. The optical permittivity is from r²SCAN in VASP.", "check_against_measurements": {"summary": "This method failed its check, against internal photoemission from one group on 12 channels and photoemission from seven groups on silicon. Between channels, a change in the insulator's conduction edge over the channel's valence edge was 0.68 eV off (root mean square), where 0.5 was allowed and predicting no change gives 0.70. A change of insulator was 0.69 eV off for electrons, against 0.64, and 0.87 for holes, against 0.92. Without silica, both were about twice as far off as predicting no change. Against internal photoemission, the conduction edges of insulators other than silica lay 0.5 eV too low on silicon, on average, and 0.5 eV too high on germanium. Barriers for holes were 0.7 eV too high on average, and Al₂O₃'s and HfO₂'s on silicon 0.9 to 2.3 eV too high. Nine of the alloy channels weren't compared, SiGe among them. The channel's gap, which the barrier for electrons subtracts, is unchecked, as are the density, the permittivity and the bonds.", "properties": {}}, "caveats": ["By our own rule, a cell is partly crystallised if its cations' strongest Bragg peak is over half a perfect crystal's. Glassy ones have 0.15 to 0.4 of it, and some lie between.", "The hybrid's gaps of these glasses can miss those of real films by about 2 eV either way. Silica's is 9.9 eV against a measured 8.9 (Afanas'ev and Stesmans, 2000)."], "quench_ps": 13.8, "partly_crystallised": false, "density_g_cm3": 8.958, "optical_permittivity_zz": 3.638, "gap_ev": {"r2scan": 3.869, "hse06": 5.008, "dielectric_dependent_pbe0": 5.973, "dielectric_dependent_pbe0_with_vibrations": 5.73}, "cations": {"Al": {"anions_around": 4.25, "median_bond_angstrom": 1.811}, "Lu": {"anions_around": 6.167, "median_bond_angstrom": 2.229}}, "largest_force_left_ev_angstrom": 0.02, "structure_from_learned_potential": {"lattice_angstrom": [[11.063, 0.0, 0.0], [0.0, 11.063, 0.0], [0.0, 0.0, 11.063]], "sites_fractional": [["Lu", 0.3429, 0.0079, 0.7091], ["Lu", 0.0845, 0.1049, 0.2503], ["O", 0.4334, 0.6882, 0.3307], ["Al", 0.815, 0.9801, 0.7864], ["Lu", 0.1799, 0.3298, 0.1072], ["O", 0.0341, 0.4412, 0.4704], ["Lu", 0.7824, 0.2531, 0.7591], ["Lu", 0.4982, 0.2985, 0.9667], ["O", 0.2758, 0.1477, 0.2001], ["O", 0.5991, 0.9113, 0.5846], ["Lu", 0.6132, 0.5102, 0.7877], ["O", 0.7821, 0.0291, 0.428], ["Lu", 0.2584, 0.7583, 0.2711], ["Lu", 0.9275, 0.4186, 0.2688], ["O", 0.9556, 0.8185, 0.423], ["O", 0.3896, 0.9135, 0.296], ["O", 0.555, 0.4841, 0.5997], ["Lu", 0.5774, 0.9925, 0.956], ["O", 0.3146, 0.6607, 0.1077], ["O", 0.2039, 0.0507, 0.8349], ["Lu", 0.3622, 0.753, 0.9375], ["Lu", 0.1334, 0.9145, 0.5], ["Lu", 0.031, 0.4251, 0.6666], ["O", 0.7947, 0.0784, 0.6563], ["O", 0.4302, 0.3995, 0.8041], ["O", 0.5403, 0.3566, 0.14], ["O", 0.6089, 0.4914, 0.3477], ["O", 0.0744, 0.6779, 0.2377], ["Lu", 0.279, 0.0338, 0.0274], ["O", 0.4476, 0.8937, 0.8158], ["Lu", 0.2092, 0.3689, 0.4213], ["O", 0.5096, 0.6509, 0.8595], ["Al", 0.7125, 0.589, 0.2656], ["O", 0.4776, 0.138, 0.6766], ["Al", 0.9973, 0.8187, 0.2648], ["Lu", 0.4452, 0.3171, 0.6278], ["Lu", 0.7308, 0.454, 0.5148], ["Lu", 0.0167, 0.633, 0.4497], ["O", 0.4231, 0.8965, 0.0524], ["Lu", 0.4381, 0.5522, 0.4635], ["O", 0.331, 0.2445, 0.4877], ["O", 0.3309, 0.4145, 0.0157], ["Lu", 0.3726, 0.1021, 0.3607], ["Lu", 0.8472, 0.1473, 0.0314], ["Lu", 0.7772, 0.7348, 0.0288], ["Lu", 0.4457, 0.5195, 0.1737], ["O", 0.8325, 0.5775, 0.3826], ["O", 0.6696, 0.359, 0.8914], ["O", 0.723, 0.6867, 0.6247], ["O", 0.1872, 0.855, 0.6845], ["O", 0.1282, 0.9121, 0.2777], ["O", 0.8389, 0.46, 0.6887], ["O", 0.3241, 0.9749, 0.5144], ["O", 0.4309, 0.1255, 0.9576], ["O", 0.8145, 0.3106, 0.3938], ["O", 0.8228, 0.5597, 0.1502], ["O", 0.1651, 0.3649, 0.8079], ["Lu", 0.0714, 0.1917, 0.8429], ["Lu", 0.8391, 0.4418, 0.9937], ["O", 0.1081, 0.1687, 0.0371], ["O", 0.9755, 0.2405, 0.6673], ["Lu", 0.7545, 0.9699, 0.2405], ["O", 0.6639, 0.2847, 0.6034], ["O", 0.9127, 0.0661, 0.1929], ["O", 0.6487, 0.8267, 0.3519], ["O", 0.5555, 0.1454, 0.3741], ["Lu", 0.523, 0.8102, 0.193], ["Lu", 0.2401, 0.6675, 0.6508], ["O", 0.6084, 0.6428, 0.1505], ["O", 0.2406, 0.6076, 0.8515], ["O", 0.4262, 0.7102, 0.5927], ["O", 0.8229, 0.315, 0.1416], ["O", 0.088, 0.3051, 0.2743], ["O", 0.9454, 0.0295, 0.8757], ["O", 0.1947, 0.7258, 0.4587], ["O", 0.6641, 0.8799, 0.0872], ["O", 0.0682, 0.0911, 0.4454], ["O", 0.906, 0.8654, 0.6932], ["Lu", 0.7782, 0.8499, 0.5144], ["Lu", 0.9022, 0.1636, 0.5016], ["O", 0.2837, 0.4838, 0.5717], ["O", 0.7228, 0.0996, 0.8771], ["O", 0.7629, 0.5931, 0.89], ["O", 0.3247, 0.4643, 0.3106], ["Lu", 0.5769, 0.7798, 0.7282], ["O", 0.8739, 0.8234, 0.1737], ["Lu", 0.07, 0.8859, 0.8386], ["Lu", 0.1091, 0.6472, 0.0352], ["Lu", 0.6263, 0.101, 0.5513], ["Al", 0.2883, 0.4525, 0.862], ["O", 0.7173, 0.8585, 0.8459], ["O", 0.9693, 0.7243, 0.9216], ["O", 0.0448, 0.4647, 0.0671], ["O", 0.6729, 0.1147, 0.128], ["Lu", 0.8724, 0.675, 0.7481], ["O", 0.9108, 0.2866, 0.9043], ["O", 0.0381, 0.6244, 0.6455], ["Lu", 0.4685, 0.8424, 0.4596], ["Lu", 0.6602, 0.2638, 0.253], ["O", 0.1862, 0.8426, 0.9873]]}, "structure_after_r2scan": {"lattice_angstrom": [[10.965, -0.138, -0.068], [-0.138, 11.376, 0.132], [-0.068, 0.132, 10.951]], "sites_fractional": [["Lu", 0.342, 0.0051, 0.7119], ["Lu", 0.0864, 0.1037, 0.2502], ["O", 0.4299, 0.6928, 0.3382], ["Al", 0.8172, 0.9851, 0.7855], ["Lu", 0.1704, 0.3333, 0.1], ["O", 0.0322, 0.4443, 0.4623], ["Lu", 0.7809, 0.2561, 0.7559], ["Lu", 0.4956, 0.2995, 0.9687], ["O", 0.2763, 0.1401, 0.1978], ["O", 0.5996, 0.9145, 0.5882], ["Lu", 0.6108, 0.5149, 0.7878], ["O", 0.7842, 0.0307, 0.4262], ["Lu", 0.2578, 0.7647, 0.2697], ["Lu", 0.9283, 0.4157, 0.2693], ["O", 0.9522, 0.8152, 0.4206], ["O", 0.3892, 0.9158, 0.2972], ["O", 0.5566, 0.481, 0.6002], ["Lu", 0.5801, 0.9967, 0.9585], ["O", 0.3181, 0.6606, 0.1117], ["O", 0.2049, 0.0515, 0.8378], ["Lu", 0.3635, 0.7538, 0.9401], ["Lu", 0.1275, 0.9104, 0.5024], ["Lu", 0.0318, 0.4285, 0.6634], ["O", 0.7987, 0.0849, 0.6548], ["O", 0.4281, 0.4003, 0.8033], ["O", 0.546, 0.3579, 0.1413], ["O", 0.6009, 0.498, 0.3484], ["O", 0.0721, 0.6838, 0.2355], ["Lu", 0.2837, 0.0302, 0.0325], ["O", 0.4486, 0.8936, 0.8182], ["Lu", 0.2098, 0.3691, 0.4244], ["O", 0.513, 0.653, 0.8664], ["Al", 0.7135, 0.5815, 0.263], ["O", 0.4796, 0.133, 0.679], ["Al", 0.9953, 0.8203, 0.2606], ["Lu", 0.454, 0.3088, 0.6302], ["Lu", 0.7273, 0.4465, 0.5105], ["Lu", 0.0165, 0.6328, 0.443], ["O", 0.4218, 0.8976, 0.0551], ["Lu", 0.4345, 0.5561, 0.4696], ["O", 0.3329, 0.246, 0.4896], ["O", 0.3324, 0.4151, 0.0188], ["Lu", 0.3699, 0.0998, 0.3645], ["Lu", 0.8568, 0.1473, 0.0288], ["Lu", 0.7696, 0.734, 0.0255], ["Lu", 0.448, 0.5164, 0.1764], ["O", 0.8323, 0.5715, 0.3811], ["O", 0.668, 0.3596, 0.8873], ["O", 0.7199, 0.6945, 0.6308], ["O", 0.1861, 0.8525, 0.6889], ["O", 0.1268, 0.9138, 0.2752], ["O", 0.8372, 0.4576, 0.6835], ["O", 0.3218, 0.9742, 0.5166], ["O", 0.4345, 0.1264, 0.962], ["O", 0.8104, 0.3069, 0.3913], ["O", 0.8184, 0.5452, 0.1487], ["O", 0.1641, 0.3681, 0.8135], ["Lu", 0.0748, 0.1926, 0.8374], ["Lu", 0.8397, 0.4375, 0.99], ["O", 0.0983, 0.1737, 0.0363], ["O", 0.9806, 0.2464, 0.6609], ["Lu", 0.7558, 0.9658, 0.238], ["O", 0.6566, 0.2813, 0.5989], ["O", 0.9188, 0.0519, 0.1855], ["O", 0.6449, 0.8354, 0.3561], ["O", 0.5541, 0.1433, 0.3717], ["Lu", 0.5227, 0.8072, 0.1971], ["Lu", 0.2379, 0.6696, 0.6527], ["O", 0.6112, 0.6462, 0.152], ["O", 0.2421, 0.6065, 0.8532], ["O", 0.4268, 0.7083, 0.6002], ["O", 0.8301, 0.3061, 0.1386], ["O", 0.0893, 0.3014, 0.2741], ["O", 0.9495, 0.0325, 0.8737], ["O", 0.1941, 0.7326, 0.4589], ["O", 0.6621, 0.8782, 0.0859], ["O", 0.0702, 0.086, 0.4472], ["O", 0.9072, 0.8712, 0.6918], ["Lu", 0.7775, 0.8526, 0.5149], ["Lu", 0.9073, 0.1635, 0.4982], ["O", 0.2701, 0.4906, 0.5728], ["O", 0.7274, 0.1014, 0.875], ["O", 0.7667, 0.5917, 0.8879], ["O", 0.3271, 0.4644, 0.3151], ["Lu", 0.579, 0.7838, 0.7343], ["O", 0.8666, 0.8149, 0.1739], ["Lu", 0.0688, 0.8895, 0.841], ["Lu", 0.1079, 0.6497, 0.0357], ["Lu", 0.6272, 0.0988, 0.5496], ["Al", 0.2899, 0.4561, 0.8627], ["O", 0.7207, 0.865, 0.8492], ["O", 0.9688, 0.7281, 0.9208], ["O", 0.0424, 0.4691, 0.0666], ["O", 0.6769, 0.1089, 0.1256], ["Lu", 0.8767, 0.6768, 0.7456], ["O", 0.9149, 0.2893, 0.8984], ["O", 0.0356, 0.6238, 0.6417], ["Lu", 0.4648, 0.8432, 0.4644], ["Lu", 0.664, 0.2529, 0.2465], ["O", 0.1872, 0.8383, 0.9897]]}, "run_times": ["r²SCAN and HSE06 on the channel's crystal in our DFT code (8 atoms): 15 s on 16 vCPUs (AMD EPYC).", "melt, quench and vibrations of the glass with PET-MAD, 6 runs (100 atoms): 1,459 to 2,030 s each on 4 vCPUs (AMD EPYC, Intel Xeon).", "r²SCAN relaxation of the glass in our DFT code, 6 runs (100 atoms): 178 to 624 s each on 16 vCPUs (AMD EPYC, Intel Xeon).", "levels of the glass in our DFT code, once with HSE06 and twice with dielectric-dependent PBE0, 6 runs (100 atoms): 453 to 827 s each on 16 vCPUs (AMD EPYC, Intel Xeon).", "melt and quench of the insulator on the channel with PET-MAD, 10 runs (220 atoms): 677 to 1,339 s each on 16 vCPUs (AMD EPYC, Intel Xeon).", "r²SCAN relaxation of the stack in our DFT code, 10 runs (220 atoms): 313 to 655 s each on 16 vCPUs (AMD EPYC, Intel Xeon)."]}